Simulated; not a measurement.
{"formula": "Ag3AsO4", "space_group": "R3c", "property": "Seebeck coefficient against doping and temperature", "of": {"carriers": "electrons"}, "method": {"name": "Boltzmann equation at a constant relaxation time, on HSE06's bands with spin–orbit coupling, as our own script fitted them to its levels and r²SCAN's", "program": "The DFT code and BoltzTraP2 26.3.1", "known_error": "In our tests on 16 doped crystals with gaps under 1 eV in r²SCAN, it missed 66 measured coefficients by 20 μV/K in the median, and nine in ten by under 70."}, "notes": ["BoltzTraP2 interpolated the bands from 123 k-points that symmetry leaves distinct, and misses further points near the edges by about 2 meV.", "Each mass is that of one parabolic band with as many electrons and the same conductivity or Seebeck coefficient.", "The values without an axis are for grains of all orientations side by side.", "While one sign of carrier conducts, the coefficient depends on how the relaxation time changes with energy, and not on its length. The second set of values has scattering in proportion to the density of states, which in doped crystals missed measurements by more, nearly always falling short, and sometimes had the wrong sign.", "The highest power factor is sought among the dopings of 10¹⁷ to 10²¹ per cm³ that give the coefficient the carriers' own sign, and leave the Fermi level within 0.5 eV of the gap.", "Doping only moves the Fermi level in the static crystal's bands, which is crude at 10²¹ per cm³. Phonon drag and polarons are left out, and whether the crystal can be so doped or so heated isn't calculated.", "The remaining notes are on the crystal's structure and ground state.", "r²SCAN puts Cu's and Ag's filled d levels too high, so such a compound's gap is typically 0.8 to 1.5 eV too narrow, and can close."], "caution": "Some of these results are doubtful; see the notes after them.", "values": {"net_doping_per_cm3": [1e+18, 1e+19, 1e+20, 1e+21], "seebeck_coefficient_microvolt_per_K": {"300 K": [-365, -178, -51, null], "600 K": [-454, -260, -97, null], "900 K": [-507, -311, -135, null]}, "seebeck_coefficient_with_scattering_by_density_of_states_microvolt_per_K": {"300 K": [-317, -140, -31, null], "600 K": [-406, -215, -64, null], "900 K": [-458, -263, -95, null]}, "seebeck_coefficient_by_axis_microvolt_per_K": {"a": {"300 K": [-366, -179, -51, null], "600 K": [-455, -261, -98, null], "900 K": [-508, -312, -136, null]}, "c": {"300 K": [-364, -178, -51, null], "600 K": [-453, -259, -96, null], "900 K": [-506, -310, -134, null]}}, "conductivity_over_relaxation_time_1e18_per_ohm_m_s": {"300 K": [0.076, 0.76, 7.2, null], "600 K": [0.074, 0.74, 7.1, null], "900 K": [0.073, 0.72, 7.0, null]}, "conductivity_over_relaxation_time_by_axis_1e18_per_ohm_m_s": {"a": {"300 K": [0.07, 0.7, 6.7, null], "600 K": [0.069, 0.68, 6.6, null], "900 K": [0.067, 0.67, 6.5, null]}, "c": {"300 K": [0.089, 0.88, 8.2, null], "600 K": [0.086, 0.85, 8.1, null], "900 K": [0.083, 0.83, 7.9, null]}}, "undoped_seebeck_coefficient_microvolt_per_K": {"900 K": -662}, "undoped_seebeck_coefficient_with_scattering_by_density_of_states_microvolt_per_K": {"900 K": -760}, "undoped_seebeck_coefficient_by_axis_microvolt_per_K": {"a": {"900 K": -653}, "c": {"900 K": -676}}, "undoped_conductivity_over_relaxation_time_1e18_per_ohm_m_s": {"900 K": 0.0023}, "undoped_conductivity_over_relaxation_time_by_axis_1e18_per_ohm_m_s": {"a": {"900 K": 0.0021}, "c": {"900 K": 0.0026}}, "undoped_carriers_of_each_sign_per_cm3": {"900 K": 2.9e+16}, "fermi_level_above_the_conduction_band_bottom_eV": {"300 K": [-0.04, 0.03, 0.21, null], "600 K": [-0.14, -0.01, 0.19, null], "900 K": [-0.26, -0.08, 0.18, null]}, "conductivity_mass_in_electron_masses": {"300 K": [0.37, 0.37, 0.39, null], "600 K": [0.38, 0.38, 0.4, null], "900 K": [0.39, 0.39, 0.41, null]}, "seebeck_mass_in_electron_masses": {"300 K": [0.37, 0.37, 0.37, null], "600 K": [0.37, 0.37, 0.37, null], "900 K": [0.37, 0.37, 0.38, null]}, "highest_power_factor_over_relaxation_time_1e10_W_per_m_K2_s": {"300 K": 2.5, "600 K": 7.0, "900 K": 13}, "doping_at_that_power_factor_per_cm3": {"300 K": 2e+19, "600 K": 5e+19, "900 K": 1e+20}, "seebeck_coefficient_at_that_power_factor_microvolt_per_K": {"300 K": -132, "600 K": -133, "900 K": -132}, "gap_of_these_bands_eV": 1.4}, "structure": {"cell": {"a": 8.695, "c": 10.609}, "sites": [["Ag", "18b", 0.0305, 0.2667, 0], ["As", "6a", 0, 0, 0.237], ["O", "6a", 0, 0, 0.396], ["O", "18b", 0.2123, 0.0951, 0.1814]], "relaxed_in": "r²SCAN", "starting_structure": "a calculated one from the Alexandria database"}, "ground_state": {"method": "r²SCAN", "program": "dft", "energy_above_hull_meV_per_atom": 7, "magnetic_order": "none"}, "notes_on_the_results": {"notes": ["The bands are r²SCAN's, corrected by a fit to HSE06's own levels at 36 k-points. Near the edges the fit misses a point that is left out of it by about 3 meV, on average.", "The bands have a gap of 1.40 eV, against a gap of 0.37 eV in r²SCAN with spin–orbit coupling.", "Within 0.3 eV of their bottom, the conduction bands have minima at Γ (one valley).", "The undoped values hang on the gap, and the coefficient above all on the assumption that electrons and holes have the same relaxation time. At 900 K they hold only for a perfect crystal, since a real one's defects can outnumber so few carriers. At 900 K the coefficient can be tens of μV/K off, since the sums count no state over 18 kT from the Fermi level. At 300 and 600 K the gap is too wide for the sums to give them.", "A null Seebeck coefficient at one doping is where the Fermi level would lie over 0.5 eV beyond the gap, which wasn't calculated.", "The remaining notes are on the crystal's structure and ground state.", "The crystal lies 7 meV per atom above another structure of this formula, one built by analogy with a form of Ag₃VO₄, in space group C2/c."]}, "run_times": {"this_property": ["r²SCAN+SOC single point with band energies, 6 runs (16 atoms, 108 k-points): from 15 s (bands at 18 k-points) to 72 s (bands at 54 k-points) on 16 vCPUs (Intel Xeon), summing to 3.7 min.", "Gaussian-process model of a hybrid's correction to the bands, 3 runs: 1 s each on 4 vCPUs (AMD EPYC), summing to 3 s.", "HSE06+SOC single point with band energies, 5 runs (16 atoms, 3×3×3 k-mesh, bands at 6 k-points, light settings): 3.1 to 7.6 min each on 32 vCPUs (Intel Xeon), summing to 23 min.", "BoltzTraP2, band interpolation and Boltzmann transport (16 atoms, 16 bands, 123 irreducible k-points): 5 s on 4 vCPUs (AMD EPYC).", "BoltzTraP2, band interpolation and search for valleys (16 atoms, 16 bands, 123 irreducible k-points): 3 s on 4 vCPUs (AMD EPYC).", "Together these used 13 vCPU-hours."]}}